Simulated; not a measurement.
{"formula": "ZnGa2Al", "space_group": "P4/mmm", "property": "relaxed structure and formation energy", "method": {"name": "r²SCAN", "program": "dft", "known_error": "On alloys and other crystals with few anions or none in our tests, it missed measured formation enthalpies by 0.05 eV per atom and volumes by 1.5% on average. Its competing phases and elements may have used any of our builds. Put on one zero, their energies agreed within 0.13 meV per atom in nine of ten, but about one magnetic run in fifty ended in another state."}, "notes": ["A learned potential took the relaxation's first steps, and DFT finished it. No distortion of lower symmetry was looked for, except any that an order of spins or orbitals brings, so the crystal may be unstable against one.", "The hull is built from a list of measured and predicted phases of these elements, in the same method. Most of those were relaxed by a learned potential and then loosely by DFT, which in a few left the potential's cell as it was.", "The states at the Fermi level are averaged over about 0.1 eV.", "The formation energy is relative to hcp Zn, α-Ga and fcc Al.", "Our list of phases has no other structure of this formula, so none was compared."], "values": {"formation_energy_eV_per_atom": 0.108, "energy_above_hull_meV_per_atom": 108, "cohesive_energy_eV_per_atom": 2.58, "band_gap_eV": 0.0, "states_at_fermi_level_per_eV_per_atom": 0.33, "unenhanced_sommerfeld_coefficient_mJ_per_K2_per_mol_of_atoms": 0.79, "density_g_per_cm3": 5.91, "volume_Å3_per_atom": 16.28, "magnetic_order": "none", "dimensions_of_bonding": 3, "is_polar": false, "nearest_neighbours_Å": {"Ga–Al": 2.83, "Zn–Ga": 2.83}, "neighbours": {"Zn": "8 Ga at 2.83 Å and 4 Al at 2.88 Å [cuboctahedron]", "Ga": "4 Zn at 2.83 Å, 4 Al at 2.83 Å and 4 Ga at 2.88 Å [cuboctahedron]", "Al": "8 Ga at 2.83 Å and 4 Zn at 2.88 Å [cuboctahedron]"}, "shortest_distances_of_other_pairs_Å": {"Zn–Zn": 3.94, "Al–Al": 3.94}, "lowest_mixture_of_other_formulas": [{"formula": "Ga", "share_of_atoms": 0.5}, {"formula": "Al", "share_of_atoms": 0.25}, {"formula": "Zn", "share_of_atoms": 0.25}], "energy_above_that_mixture_meV_per_atom": 108}, "structure": {"cell": {"a": 4.067, "c": 3.936}, "sites": [["Zn", "1a", 0, 0, 0], ["Ga", "2e", 0, 0.5, 0.5], ["Al", "1c", 0.5, 0.5, 0]], "relaxed_in": "r²SCAN", "before_relaxation": {"source": "a calculated one from the Alexandria database", "space_group": "P4/mmm", "cell": {"a": 4.109, "c": 4.113}, "sites": [["Zn", "1a", 0, 0, 0], ["Ga", "2e", 0, 0.5, 0.5], ["Al", "1c", 0.5, 0.5, 0]]}}, "notes_on_the_results": {"notes": ["No lower state came from starting with parallel or opposed spins."]}, "run_times": {"relaxation_and_ground_state": ["The learned potential PET-MAD, first guess at the structure, which DFT may not use (4 atoms): 14 s on 4 vCPUs (Intel Xeon).", "r²SCAN single point, 8 runs: from 4 s (4 atoms, 432 k-points, light settings) to 9 s (8 atoms, 216 k-points, spin-polarised, light settings) on 4 vCPUs, summing to 55 s.", "r²SCAN relaxation (4 atoms, 588 k-points, 6 steps): 8 s on 4 vCPUs (Intel Xeon).", "r²SCAN relaxation (4 atoms, 3,168 k-points, 5 steps): 8 s on 16 vCPUs (Intel Xeon).", "r²SCAN single point with band energies (4 atoms, 640 k-points, bands at 307 k-points): 9 s on 4 vCPUs (Intel Xeon).", "Together these used 7.9 vCPU-minutes."]}}